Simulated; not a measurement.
{"formula": "K2Hf(OH)6", "space_group": "R-3", "property": "refractive index and optical absorption", "method": {"name": "r²SCAN+rVV10 by independent particles, moved to HSE06's gap, without excitons, local fields, phonons or spin–orbit coupling", "program": "dft", "known_error": "In our tests on 54 crystals with direct gaps over 1.2 eV, it missed the refractive index measured below the gap by 3% on average, while Abbe numbers were about a quarter too high, and absorption near the edge was often only half the measured."}, "notes": ["The onsets share the error of HSE06's gap. In our tests on 19 crystals other than halides to which it gave over 6 eV, HSE06 missed the measured gap, mostly an edge of absorption, by 0.65 eV on average, and was usually too narrow.", "The remaining notes are on the crystal's structure and ground state.", "The gap in r²SCAN+rVV10 is typically 20 to 30% too narrow, by our tests."], "caution": "The crystal's structure or ground state is in some doubt; see the notes after the results.", "structure": {"cell": {"a": 6.822, "c": 11.673}, "sites": [["K", "6c", 0, 0, 0.3038], ["Hf", "3a", 0, 0, 0], ["O", "18f", 0.1167, 0.2857, 0.1026], ["H", "18f", 0.0444, 0.3519, 0.1496]], "relaxed_in": "r²SCAN+rVV10", "starting_structure": "a calculated one from the Open Quantum Materials Database"}, "values": {"refractive_index_at_long_wavelengths": 1.63, "electronic_permittivity": 2.67, "refractive_index_at_589_nm": 1.65, "birefringence_at_long_wavelengths": 0.005, "birefringence_at_589_nm": 0.005, "abbe_number": 60, "onset_of_direct_absorption_at_1_per_μm_eV": 7.21, "onset_above_band_gap_eV": 0.28, "onset_of_direct_absorption_at_10_per_μm_eV": 7.79, "direct_absorption_at_589_nm_per_μm": 0, "efficiency_of_an_ideal_solar_cell_0.5_μm_thick_by_direct_absorption_percent": 0.0}, "ground_state": {"method": "r²SCAN+rVV10", "program": "dft", "energy_above_hull_meV_per_atom": 6, "magnetic_order": "none"}, "notes_on_the_results": {"notes": ["Every transition is moved up by 1.23 eV, which makes the least direct gap 7.06 eV, as in HSE06. The band gap in HSE06 is 6.92 eV, and without phonons nothing is absorbed between the two.", "The transition across r²SCAN+rVV10's least direct gap, at Γ, is forbidden or nearly so: its Kane energy 2|p|²/m is under 0.01 eV. The first transition at that point whose mean Kane energy is 1 eV or more lies 0.08 eV higher.", "Some polarisation reaches 1 per μm at 7.14 eV, and at 7.29 eV all of them do, a spread of 0.15 eV. By axis, it is first reached at 7.29 eV across c and 7.14 eV along c.", "Up to 14 eV, the mean ε₂, smoothed by 0.1 eV, has peaks of 4.6 at 8.7 eV, 2.5 at 10.5 eV and 3.0 at 13.3 eV.", "The remaining notes are on the crystal's structure and ground state.", "The crystal's relaxation moved far from the starting structure.", "The crystal's strongest bonds, judged by their lengths, formed layers before its relaxation, and now form a three-dimensional network."]}, "run_times": {"this_property": ["HSE06 single point with band energies (15 atoms, 50 k-points, bands at 3 k-points): 20 s on 16 vCPUs (Intel Xeon).", "r²SCAN+rVV10 single point with independent-particle optics (15 atoms, 5×5×5 k-mesh, 89 bands, k·p interpolation between the k-points): 36 s on 4 vCPUs (Intel Xeon).", "r²SCAN+rVV10 single point with independent-particle optics (15 atoms, 5×5×5 k-mesh, 1 k-point for the optics, 33 empty bands): 16 s on 4 vCPUs (Intel Xeon).", "Together these used 8.8 vCPU-minutes."]}}